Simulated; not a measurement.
{"material": "amorphous SiO₂/largely crystalline HfO₂ with an oxide layer of 75% Dy and 25% Nb", "family": "dipole layers between amorphous silica and largely crystalline hafnia", "design": {"dopant": "Dy", "codopant": "Nb", "share": 25}, "added_cations_1e14_per_cm2": {"Dy": 5.44, "Nb": 1.81}, "method": "Learned potentials made this structure. NEP89 quenched the two films, and PET-MAD relaxed them, and then, with every mass set to 25 u, melted the middle of the stack at 5000 K, held it at 3200 K for 4.5 ps, cooled it to 1400 K in 9 ps and then to 100 K, and relaxed it. r²SCAN in our DFT code at 500 eV (PAW, Γ point, dipole correction) then relaxed it for up to 12 steps, towards 0.12 eV/Å. Atoms tagged 0 stayed where the potentials put them, and those tagged 2 moved as one body. The undoped stacks' and crystalline oxides' values were calculated beforehand in our DFT code, with the same PAW files. A threshold shift is the vacuum step of a blank, which is the same stack with a layer of HfO₂, less this stack's. The learned potential is poor for open 4f shells, so it melted Y in place of Dy, and only the DFT relaxation tells the two apart. There Dy is trivalent, with its 4f electrons held in the core, so their levels are left out of the gap.", "check_against_measurements": "This method missed its check: for six elements, differences between mean shifts were 0.32 V off, where 0.25 was allowed and predicting no change gives 0.44. That supports a large change's direction, and not its size. The other quantities are unchecked. Measured with Dy alone, in other stacks: about −0.25 V from a 1 nm cap, of which an unknown share reached the interface (Van Elshocht et al., Journal of Vacuum Science and Technology B 27, 209, 2009). No measured shift was compared for Nb.", "limits": "There is no silicon channel, gate metal or fixed charge, and the layer was put at the interface by hand. The potentials have no explicit long-range electrostatics. PET-MAD's energies favour large dipoles more than r²SCAN's do, so it probably exaggerates differences between layers. The slab's free faces can set its gap. The melt's height is fixed by an assumed volume for each oxide, which the added thickness mostly repeats.", "note": "This is one small glass. Its step scatters from glass to glass by 0.6 to 1.2 V, depending on the layer, so only the mean of many is a prediction. A state's shares are as our DFT code divides it among the atoms, and another division would give other shares.", "caution": "Some of these results are doubtful; see the notes after them.", "zero_of_the_shifts": "The blank only adds HfO₂ to HfO₂, which should shift nothing, yet its vacuum step lies 0.26 ± 0.05 V from that of the stack with no layer, for an unknown cause. So the zero of these shifts is unsure by about that much, and those from the blank were mostly more negative than the measured ones.", "threshold_shift_of_all_cells_V": {"mean": -0.32, "standard_error": 0.066, "cells": 128, "mean_from_the_stack_with_no_layer": -0.056}, "r2SCAN": {"vacuum_step_hafnia_less_silica_eV": -0.447, "slab_gap_eV": 3.496, "highest_filled_state_shares": {"Si": 0.0, "O": 0.93, "Hf": 0.03, "Dy": 0.04, "Nb": 0.0}, "lowest_empty_state_shares": {"Si": 0.01, "O": 0.34, "Hf": 0.07, "Dy": 0.07, "Nb": 0.52}, "threshold_shift_V": -1.645, "largest_force_left_eV_per_angstrom": 0.1, "dopants": {"Dy": {"effective_coordination_number": 5.45, "oxygen_bond_angstrom": 2.274, "share_of_its_oxygens_on_Si": 0.12, "share_of_its_oxygens_on_Hf": 0.69}, "Nb": {"effective_coordination_number": 4.43, "oxygen_bond_angstrom": 1.899, "share_of_its_oxygens_on_Si": 0.11, "share_of_its_oxygens_on_Hf": 0.33}}, "Si_O_Si_bridges": 46, "oxygens_on_one_Si": 4, "O_O_bonds": 0}, "structure_from_the_learned_potentials": {"cell_angstrom": [10.5, 10.5, 30.0], "elements": "Si O Si Si Si O O O O Si O O Si O O O O O Si O O Si O O Si Si O Si O Si O O O O Si O O Si O Si O O O Si Si O Si Si Si O Si O O O Si O O O O O O O O Si O O O O O Si O O O Hf Hf Hf Hf Hf Hf O Hf O Hf O O O O O Hf Hf O O O O Hf O O O Hf O O O O O Hf O O O O Hf Hf Hf Hf O O O O O O O O Hf O Hf O O O Hf O O O O Hf O O O O Hf O Hf O O Hf O Dy Nb Dy O Dy O O Dy O O O Dy O Dy O O O O O Nb O O", "tags": "1111011000111011111000110010011000100100011110010011110001100100001101111212212111112121222112222111121212112122121122111121122111221122222212221111111111111111111111", "positions_angstrom": [[8.831, 8.673, 12.154], [9.35, 10.213, 12.234], [6.129, 7.6, 11.875], [2.319, 7.339, 9.774], [8.864, 7.868, 6.632], [10.267, 2.113, 12.146], [1.737, 6.201, 10.762], [5.533, 2.681, 6.969], [7.373, 4.471, 6.329], [2.384, 2.802, 9.185], [4.627, 8.066, 12.208], [9.324, 3.952, 10.626], [5.11, 4.901, 12.011], [10.433, 10.126, 8.86], [4.607, 10.088, 10.647], [8.798, 1.194, 10.09], [8.983, 8.176, 10.611], [3.289, 1.735, 9.994], [7.889, 7.435, 9.656], [9.747, 3.645, 5.681], [7.304, 3.575, 8.774], [9.928, 2.061, 6.061], [6.117, 6.094, 12.468], [3.058, 9.966, 12.911], [4.35, 5.27, 9.089], [6.373, 3.944, 7.48], [2.456, 8.638, 10.761], [0.784, 9.171, 7.848], [3.167, 4.187, 8.97], [2.036, 5.664, 12.301], [1.921, 6.801, 13.415], [6.188, 0.344, 5.951], [8.029, 0.079, 7.796], [1.421, 7.861, 8.534], [0.196, 3.453, 11.334], [2.064, 2.247, 7.722], [4.922, 0.519, 8.303], [6.12, 2.049, 12.094], [10.311, 8.581, 6.711], [8.949, 4.845, 6.462], [3.718, 6.763, 9.169], [9.711, 7.907, 13.241], [7.267, 8.502, 12.587], [8.543, 4.49, 9.33], [4.687, 0.954, 9.825], [1.906, 10.106, 7.165], [2.13, 1.106, 6.588], [9.01, 1.199, 11.697], [5.07, 1.144, 6.803], [5.334, 5.141, 7.821], [3.982, 0.554, 13.842], [9.026, 7.35, 17.165], [5.85, 1.838, 10.504], [7.942, 5.861, 9.874], [7.746, 10.481, 6.19], [3.649, 1.097, 6.005], [9.071, 6.394, 5.957], [5.188, 4.906, 10.403], [5.733, 3.532, 12.571], [9.815, 1.931, 7.69], [0.899, 1.515, 5.59], [4.645, 10.351, 15.12], [9.45, 4.824, 8.019], [9.256, 0.728, 8.629], [8.181, 7.773, 8.117], [7.981, 8.925, 5.751], [3.557, 5.049, 12.445], [7.671, 1.752, 12.396], [8.751, 1.072, 5.473], [3.697, 9.212, 11.599], [6.419, 7.785, 10.271], [1.093, 3.039, 10.07], [1.681, 8.999, 20.749], [6.978, 9.111, 24.098], [5.464, 7.238, 18.866], [8.728, 6.527, 22.999], [5.226, 1.275, 22.996], [3.508, 4.984, 20.361], [5.226, 6.524, 23.0], [2.14, 9.697, 15.757], [7.019, 4.775, 20.359], [8.668, 9.035, 20.635], [8.656, 2.157, 19.022], [7.351, 3.63, 18.542], [1.725, 10.406, 24.467], [2.676, 9.55, 18.515], [10.481, 5.118, 22.52], [1.695, 6.296, 20.857], [10.478, 9.114, 24.099], [1.726, 6.525, 23.003], [10.474, 10.367, 22.514], [1.964, 1.12, 20.68], [1.686, 3.799, 20.673], [3.475, 10.362, 22.512], [10.477, 3.861, 24.1], [6.978, 2.388, 22.708], [1.725, 2.712, 24.524], [5.054, 8.913, 20.138], [8.747, 7.593, 19.214], [10.422, 6.29, 19.03], [8.795, 6.264, 20.927], [8.728, 7.962, 24.526], [6.936, 1.035, 18.901], [5.226, 10.404, 24.469], [6.798, 10.179, 20.358], [10.478, 7.644, 22.708], [10.457, 8.922, 18.761], [7.245, 8.646, 15.487], [8.725, 10.404, 24.473], [3.45, 10.119, 20.463], [8.728, 1.276, 22.998], [3.477, 9.111, 24.097], [10.412, 10.128, 20.47], [1.727, 7.965, 24.527], [5.239, 5.462, 17.836], [9.251, 5.915, 15.099], [6.979, 10.361, 22.513], [3.476, 7.637, 22.711], [5.115, 0.842, 20.898], [8.789, 0.945, 17.087], [4.619, 8.173, 17.07], [2.619, 2.77, 15.748], [10.476, 2.395, 22.706], [1.582, 2.496, 19.129], [4.315, 3.543, 16.134], [6.978, 7.638, 22.709], [8.724, 5.153, 24.47], [1.599, 7.578, 19.168], [3.09, 3.834, 18.562], [2.906, 1.711, 14.106], [5.227, 2.712, 24.523], [3.473, 5.11, 22.517], [10.416, 4.864, 20.476], [1.644, 4.432, 15.892], [6.974, 5.112, 22.515], [3.476, 2.388, 22.709], [5.225, 5.153, 24.473], [3.476, 3.86, 24.1], [8.728, 2.712, 24.526], [1.724, 1.277, 22.995], [8.688, 1.021, 20.822], [5.227, 7.963, 24.523], [6.977, 3.859, 24.098], [1.727, 5.154, 24.479], [0.287, 10.419, 17.087], [3.69, 9.772, 16.856], [6.92, 10.308, 16.921], [8.764, 3.664, 20.611], [10.435, 5.457, 16.894], [5.269, 6.247, 20.805], [5.216, 1.008, 12.915], [3.395, 5.694, 16.837], [0.025, 1.067, 19.044], [1.59, 6.913, 17.174], [10.165, 9.094, 15.435], [1.223, 8.714, 13.943], [4.746, 0.69, 17.536], [5.287, 3.099, 18.122], [1.89, 1.619, 17.203], [7.232, 6.297, 19.048], [3.41, 6.64, 19.042], [0.956, 4.431, 12.368], [7.065, 8.837, 18.598], [8.82, 7.717, 15.329], [5.205, 3.773, 20.262], [10.451, 3.633, 18.595]]}, "structure_after_r2SCAN": {"cell_angstrom": [10.5, 10.5, 30.0], "elements": "Si O Si Si Si O O O O Si O O Si O O O O O Si O O Si O O Si Si O Si O Si O O O O Si O O Si O Si O O O Si Si O Si Si Si O Si O O O Si O O O O O O O O Si O O O O O Si O O O Hf Hf Hf Hf Hf Hf O Hf O Hf O O O O O Hf Hf O O O O Hf O O O Hf O O O O O Hf O O O O Hf Hf Hf Hf O O O O O O O O Hf O Hf O O O Hf O O O O Hf O O O O Hf O Hf O O Hf O Dy Nb Dy O Dy O O Dy O O O Dy O Dy O O O O O Nb O O", "tags": "1111011000111011111000110010011000100100011110010011110001100100001101111212212111112121222112222111121212112122121122111121122111221122222212221111111111111111111111", "positions_angstrom": [[8.781, 8.668, 12.171], [9.324, 10.203, 12.244], [6.09, 7.605, 11.865], [2.31, 7.326, 9.77], [8.864, 7.868, 6.632], [10.222, 2.111, 12.142], [1.712, 6.178, 10.731], [5.533, 2.681, 6.969], [7.373, 4.471, 6.329], [2.384, 2.802, 9.185], [4.585, 8.05, 12.203], [9.322, 3.955, 10.613], [5.096, 4.896, 11.998], [10.433, 10.126, 8.86], [4.557, 10.072, 10.657], [8.781, 1.184, 10.09], [8.941, 8.182, 10.622], [3.28, 1.73, 9.989], [7.864, 7.438, 9.656], [9.747, 3.645, 5.681], [7.304, 3.575, 8.774], [9.928, 2.061, 6.061], [6.096, 6.095, 12.46], [2.998, 9.941, 12.927], [4.35, 5.27, 9.089], [6.373, 3.944, 7.48], [2.424, 8.617, 10.762], [0.784, 9.171, 7.848], [3.167, 4.187, 8.97], [2.008, 5.658, 12.277], [1.869, 6.797, 13.381], [6.188, 0.344, 5.951], [8.029, 0.079, 7.796], [1.421, 7.861, 8.534], [0.181, 3.436, 11.326], [2.064, 2.247, 7.722], [4.922, 0.519, 8.303], [6.068, 2.022, 12.13], [10.311, 8.581, 6.711], [8.949, 4.845, 6.462], [3.718, 6.763, 9.169], [9.638, 7.883, 13.254], [7.206, 8.535, 12.572], [8.537, 4.496, 9.328], [4.667, 0.933, 9.834], [1.906, 10.106, 7.165], [2.13, 1.106, 6.588], [8.972, 1.185, 11.704], [5.07, 1.144, 6.803], [5.334, 5.141, 7.821], [3.908, 0.512, 13.891], [8.887, 7.29, 17.222], [5.823, 1.805, 10.536], [7.928, 5.864, 9.866], [7.746, 10.481, 6.19], [3.649, 1.097, 6.005], [9.071, 6.394, 5.957], [5.197, 4.894, 10.392], [5.702, 3.524, 12.577], [9.815, 1.931, 7.69], [0.899, 1.515, 5.59], [4.53, 10.268, 15.165], [9.45, 4.824, 8.019], [9.256, 0.728, 8.629], [8.181, 7.773, 8.117], [7.981, 8.925, 5.751], [3.535, 5.053, 12.397], [7.624, 1.709, 12.413], [8.751, 1.072, 5.473], [3.645, 9.2, 11.617], [6.385, 7.778, 10.257], [1.084, 3.018, 10.067], [1.525, 8.897, 20.815], [6.811, 9.009, 24.172], [5.3, 7.139, 18.956], [8.561, 6.425, 23.074], [5.058, 1.173, 23.071], [3.356, 4.879, 20.446], [5.059, 6.422, 23.075], [2.026, 9.615, 15.789], [6.858, 4.685, 20.432], [8.508, 8.94, 20.708], [8.507, 2.071, 19.108], [7.203, 3.552, 18.638], [1.558, 10.304, 24.542], [2.519, 9.436, 18.551], [10.314, 5.016, 22.594], [1.522, 6.198, 20.924], [10.31, 9.012, 24.173], [1.559, 6.423, 23.078], [10.306, 10.266, 22.589], [1.83, 1.024, 20.748], [1.509, 3.7, 20.765], [3.308, 10.261, 22.587], [10.31, 3.76, 24.175], [6.811, 2.286, 22.783], [1.557, 2.61, 24.599], [4.896, 8.815, 20.217], [8.59, 7.509, 19.285], [10.256, 6.203, 19.092], [8.637, 6.172, 20.994], [8.561, 7.861, 24.6], [6.768, 0.976, 18.964], [5.059, 10.302, 24.544], [6.634, 10.104, 20.423], [10.311, 7.542, 22.783], [10.306, 8.839, 18.837], [7.13, 8.56, 15.524], [8.558, 10.302, 24.548], [3.286, 10.013, 20.54], [8.561, 1.174, 23.073], [3.31, 9.009, 24.172], [10.25, 10.031, 20.55], [1.559, 7.863, 24.602], [5.084, 5.297, 18.033], [9.176, 5.874, 15.132], [6.812, 10.259, 22.588], [3.309, 7.536, 22.786], [4.95, 0.743, 20.955], [8.675, 0.834, 17.195], [4.446, 7.995, 17.121], [2.488, 2.658, 15.842], [10.309, 2.294, 22.78], [1.417, 2.42, 19.221], [4.168, 3.416, 16.278], [6.811, 7.536, 22.784], [8.557, 5.052, 24.545], [1.437, 7.471, 19.242], [2.941, 3.735, 18.674], [2.83, 1.668, 14.156], [5.06, 2.61, 24.597], [3.306, 5.009, 22.592], [10.247, 4.776, 20.552], [1.516, 4.317, 15.988], [6.807, 5.01, 22.589], [3.309, 2.287, 22.784], [5.058, 5.051, 24.547], [3.308, 3.758, 24.175], [8.561, 2.61, 24.601], [1.557, 1.175, 23.069], [8.512, 0.921, 20.886], [5.06, 7.861, 24.598], [6.81, 3.758, 24.173], [1.559, 5.053, 24.554], [0.178, 10.321, 17.187], [3.563, 9.627, 16.909], [6.811, 10.218, 16.994], [8.603, 3.568, 20.706], [10.299, 5.366, 16.953], [5.105, 6.147, 20.88], [5.144, 1.007, 12.968], [3.271, 5.549, 16.972], [-0.121, 0.986, 19.146], [1.441, 6.798, 17.245], [10.06, 9.036, 15.485], [1.125, 8.685, 13.972], [4.63, 0.513, 17.609], [5.151, 2.948, 18.265], [1.765, 1.516, 17.299], [7.075, 6.23, 19.128], [3.245, 6.54, 19.127], [0.941, 4.415, 12.356], [6.904, 8.768, 18.663], [8.723, 7.661, 15.388], [5.05, 3.664, 20.379], [10.291, 3.548, 18.669]]}, "notes_on_the_results": {"known_limit": "Where our DFT code holds a lanthanide's 4f shell in the core, it uses pslibrary's PAW files with an added f projector. That projector was set by agreement with VASP, so a repeat in VASP isn't wholly independent. "}, "run_times": ["melt and quench of 2 cells with the learned potential PET-MAD, 64 runs (166 atoms): 2,020 to 5,031 s each on 4 vCPUs (AMD EPYC, Intel Xeon).", "r²SCAN relaxation in our DFT code, 128 runs (166 atoms): 117 to 952 s each on 16 vCPUs (AMD EPYC, Intel Xeon).", "HSE06 single point in our DFT code, 4 runs (166 atoms): 514 to 1,185 s each on 16 vCPUs (AMD EPYC, Intel Xeon)."]}